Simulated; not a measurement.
{"formula": "TiGeSi", "space_group": "Cmcm", "property": "Bader charges", "method": {"name": "r²SCAN, with Bader's analysis of the density", "program": "our DFT code", "known_error": "In our tests on over 100 crystals, our DFT code's and VASP's mean charges of an element differed by 0.01 e in the median, and by about 0.3 e at most, in perchlorates, where our DFT code's match a calculation with all the electrons."}, "notes": ["A Bader charge is not an oxidation state: in a salt it's usually smaller, and in an alloy it also counts how the atoms share the space.", "Our own script averages the atoms' charges, and gives any maximum of the density on a bond between two like atoms of a non-metal or metalloid to those atoms.", "Electrons between the atoms, as in an electride, count as an atom's unless the density has a maximum there."], "structure": {"cell": {"a": 3.575, "b": 14.085, "c": 3.608}, "sites": [["Ti", "4c", 0, 0.1088, 0.25], ["Ge", "4c", 0, 0.4366, 0.25], ["Si", "4c", 0, 0.7499, 0.25]], "relaxed_in": "r²SCAN", "starting_structure": "a calculated one from the Alexandria database"}, "values": {"mean_charges_e": {"Ti": 1.28, "Ge": -0.77, "Si": -0.51}, "mean_basin_volumes_Å3": {"Ti": 10.2, "Ge": 18.8, "Si": 16.4}}, "ground_state": {"method": "r²SCAN", "program": "our DFT code", "energy_above_hull_meV_per_atom": 56, "magnetic_order": "none"}, "run_times": {"this_property": ["Our DFT code, r²SCAN single point with Bader charges (6 atoms, 1,080 k-points): 12 s on 4 vCPUs (AMD EPYC)."]}}